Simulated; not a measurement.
{"formula": "SnGe2I6", "space_group": "C2/m", "property": "relaxed structure and formation energy", "method": {"name": "r²SCAN+rVV10", "program": "our DFT code", "known_error": "On layered crystals in our tests, it missed measured formation enthalpies by 0.08 eV per atom and volumes by 1.9% on average. Its competing phases and elements may have used any of our builds. Put on one zero, their energies agreed within 0.13 meV per atom in nine of ten, but about one magnetic run in fifty ended in another state."}, "notes": ["A learned potential took the relaxation's first steps, and DFT finished it. No distortion of lower symmetry was looked for, except any that an order of spins or orbitals brings, so the crystal may be unstable against one.", "The values with spin–orbit coupling rest on a further run, with no atom moved. All the others leave it out. In our tests on six compounds, our DFT code and VASP differed by 0.01 eV per atom on average in the coupling's effect on the formation energy.", "The hull is built from a list of measured and predicted phases of these elements, in the same method. Most of those were relaxed by a learned potential and then loosely by DFT, which in a few left the potential's cell as it was.", "A label such as I1 counts that element's sites, in the structure's order.", "Our list of phases has no other structure of this formula, so none was compared.", "The gap of a halide in r²SCAN+rVV10 is typically 25 to 35% too narrow, by our tests.", "With spin–orbit coupling a gap in r²SCAN+rVV10 is usually too narrow, so it needn't be nearer the real one than the gap without."], "structure": {"cell": {"a": 18.625, "b": 4.294, "c": 8.67, "beta": 102.89}, "sites": [["Sn", "2a", 0, 0, 0], ["Ge", "4i", 0.3313, 0, 0.6627], ["I", "4i", 0.1744, 0, 0.0957], ["I", "4i", 0.1674, 0, 0.5811], ["I", "4i", 0.4988, 0, 0.7328]], "relaxed_in": "r²SCAN+rVV10", "before_relaxation": {"source": "a calculated one from the Alexandria database", "space_group": "C2/m", "cell": {"a": 19.813, "b": 4.374, "c": 9.221, "beta": 106.59}, "sites": [["Sn", "2a", 0, 0, 0], ["Ge", "4i", 0.331, 0, 0.6623], ["I", "4i", 0.1693, 0, 0.1074], ["I", "4i", 0.1725, 0, 0.5696], ["I", "4i", 0.4925, 0, 0.7429]]}}, "values": {"formation_energy_eV_per_atom": -0.373, "energy_above_hull_meV_per_atom": 7, "cohesive_energy_eV_per_atom": 2.63, "band_gap_eV": 1.92, "gap_is_direct": false, "least_direct_gap_eV": 1.97, "density_g_per_cm3": 5.04, "volume_Å3_per_atom": 37.55, "magnetic_order": "none", "formation_energy_with_spin_orbit_eV_per_atom": -0.358, "band_gap_with_spin_orbit_eV": 1.8, "least_direct_gap_with_spin_orbit_eV": 1.84, "dimensions_of_bonding": 2, "is_polar": false, "nearest_neighbours_Å": {"Ge–I": 2.97, "Sn–I": 3.15}, "neighbours": {"Sn": "6 I (4 at 3.15 and 2 at 3.17 Å) [SnI₆ octahedron, angles 86 to 94°]", "Ge": "6 I (1 at 2.97, 4 at 3.02 and 1 at 3.04 Å) [GeI₆ octahedron]", "I1": "2 Ge at 3.02 Å and 1 Sn at 3.17 Å", "I2": "3 Ge (1 at 2.97 and 2 at 3.02 Å)", "I3": "1 Ge at 3.04 Å and 2 Sn at 3.15 Å"}, "lowest_mixture_of_other_formulas": [{"formula": "GeI2", "space_group": "P-3m1", "share_of_atoms": 0.667, "formation_energy_eV_per_atom": -0.309}, {"formula": "SnI2", "space_group": "P3m1", "share_of_atoms": 0.333, "formation_energy_eV_per_atom": -0.523, "structure_is_by_analogy": true}], "energy_above_that_mixture_meV_per_atom": 7}, "notes_on_the_results": {"notes": ["Through its 6 I, Sn shares edges with 2 Sn and 4 Ge. Through its 6 I, Ge shares edges with 2 Sn and 4 Ge.", "The strongest bonds, judged by their lengths, form layers, and the shortest contact between those is I–I at 4.05 Å.", "The formation energy is relative to grey Sn, diamond Ge and solid I₂.", "No moments survive from a start with parallel spins.", "The band gap is indirect, from a point near k = (0, 0.05, 0.5) to the zone-boundary point k = (1, 0, −0.5). The least direct gap lies at the zone-boundary point k = (1, 0, −0.5). Here k is in the reciprocal axes of the conventional cell."]}, "run_times": {"relaxation_and_ground_state": ["The learned potential PET-MAD, first guess at the structure, which DFT may not use (9 atoms): 12 s on 4 vCPUs (AMD EPYC).", "Our DFT code, r²SCAN+rVV10 single point, 2 runs (9 atoms): 11 s (25 k-points) and 25 s (36 k-points, spin-polarised) on 4 vCPUs (Intel Xeon).", "Our DFT code, r²SCAN+rVV10 relaxation, 2 runs (9 atoms): 9 s (36 k-points, 6 steps) and 19 s (135 k-points, 2 steps) on 16 vCPUs.", "Our DFT code, r²SCAN+rVV10 single point with band energies (9 atoms, 36 k-points, bands at 66 k-points): 14 s on 16 vCPUs (Intel Xeon).", "Our DFT code, r²SCAN+rVV10 single point with band energies, 2 runs (9 atoms, 36 k-points): 11 s (bands at 26 k-points) and 28 s (bands at 30 k-points) on 4 vCPUs.", "Our DFT code, r²SCAN+rVV10+SOC single point with band energies, 2 runs (9 atoms, 25 k-points): 16 s (with a search for the band edges over many further k-points) and 17 s (bands at 11 k-points) on 16 vCPUs (Intel Xeon).", "Together these used 26 vCPU-minutes."]}}